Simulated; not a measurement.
{"formula": "MgNb2O6", "space_group": "Pbcn", "property": "a calculation that gave no result", "of": {"calculation": "a search for hops corrected by DFT", "settings": {"ion": "O", "by": "vacancy", "directions": 3}}, "method": {"name": "a search for hops corrected by DFT, for the crystal as relaxed in r²SCAN", "program": "UPET 0.3.1, and the DFT code"}, "notes": ["The remaining notes are on the crystal's structure and ground state.", "In a wide-gap oxide of Ti, V, Nb, Ta, Mo or W, the gap in r²SCAN is typically 0 to 15% below the measured edge of absorption, by our tests."], "structure": {"cell": {"a": 14.218, "b": 5.716, "c": 5.028}, "sites": [["Mg", "4c", 0, 0.1655, 0.25], ["Nb", "8d", 0.1597, 0.3161, 0.748], ["O", "8d", 0.0793, 0.1154, 0.5904], ["O", "8d", 0.0958, 0.3948, 0.0714], ["O", "8d", 0.2444, 0.375, 0.4202]], "relaxed_in": "r²SCAN", "starting_structure": "a measured one from the Crystallography Open Database"}, "ground_state": {"method": "r²SCAN", "program": "dft", "energy_above_hull_meV_per_atom": 0, "magnetic_order": "none"}, "notes_on_the_results": {"notes": ["No barrier is given for O by vacancies in all three directions, since DFT didn't settle the saddle in 10 steps from the learned potential's structure. The search ran in the learned potential PET-MAD, in a supercell of 72 atoms that repeats every 7.6 Å, with the crystal's lattice held. The vacancy is made by removing O²⁻, against a uniform background charge. As the potential relaxes it in this supercell, without DFT, the vacancy is lowest at O1. It is 0.13 eV higher at O2 and 0.27 eV higher at O3. In r²SCAN, O1 is the lowest, and O2 is 0.19 eV higher and O3 is 0.36 eV higher. Energies are counted from the vacancy's lowest form, and the potential's values, in the same supercell, are in brackets. Those values and all of the potential's other figures below come from structures that the potential relaxed and DFT didn't. The vacancy's hops calculated in r²SCAN are one from O1 to O1, of 2.77 Å along ⟨102⟩, with its saddle at 1.62 eV (1.62); one from O1 to O3, of 2.98 Å, at 2.30 eV (1.47). DFT's steps broke off before they had settled the saddle at 2.30 eV, so that energy is only the last step's, and is no result. The potential's own energies, on structures that it relaxed and DFT didn't, give 1.62 eV in this supercell. DFT has no energy for the saddle that limits the path, so none of its figures counts as a value. The potential's own figures are also in doubt, since the search failed to reach the saddle of a hop that may decide the barrier. Within one search, any second potential only recalculates the energies, with no atom moved, and its figures aren't given here."]}, "run_times": {"this_calculation": ["The learned potential PET-MAD, relaxations and nudged elastic bands for a vacancy's hops, then single points of the smaller cell in PET-OMat (71 atoms, at least 15 paths, minima and saddles relaxed again with 287 atoms): 27 min on 16 vCPUs (AMD EPYC).", "The learned potential PET-MAD, finite-difference Hessian to precondition DFT's steps, 5 runs (71 atoms): 93 to 98 s each on 4 vCPUs (AMD EPYC), summing to 8.0 min.", "r²SCAN single point, 20 runs (71 atoms, 1 k-point, charged cell): 14 to 22 s each on 4 vCPUs (AMD EPYC), summing to 6.3 min.", "Together these used 8.2 vCPU-hours."]}}